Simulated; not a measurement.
{"series": "F in place of the X (X is the site's own atom), at the dangling bond that H115 leaves in a stack of SiO₂ on Si(001) (model 3), and in stacks of the same bonding, by the channel's share of Ge", "what_changes": "the channel's share of Ge", "about": "These values are gathered from the members' own records, and the series may have further members that aren't given here. A pair of members is compared in the methods that have both. The methods disagree on it if two put it in opposite orders, each by more than any stated margin, and it's otherwise too close to tell if one is within that margin. Signs are counted likewise. A percentage is null where the mean size is within the margin. Agreement between methods doesn't show that they're right.", "quantities": [{"quantity": "the energy that passivation takes up, in eV, with atoms exchanged with their elements and the Fermi level at mid-gap in the material that each member names", "methods_and_checks": [{"for": ["0%: a dangling bond on O, backed by one Si, with Si"], "about": "Plane-wave PAW DFT, with waves that fade out about a cutoff of 510 eV and end at 561, the one k-point (¼, ¼, ¼) and 0.01 eV of Gaussian smearing. The meta-GGA r²SCAN and the screened hybrid HSE06 each relaxed all the atoms, at a fixed lattice. The learned potential PET-MAD proposed the forms. Each defect is in its lowest held charge, and a group such as OH is whole unless a note says otherwise. A layer's band edges are calculated apart, in the same functional on a k-mesh, and lined up by the potential at its inner atoms. They are the bulk material's, and lack a thin layer's confinement, though a monolayer's are those of the lone sheet. A crystal's have r²SCAN's shift from spin–orbit coupling, which nothing else has, and a glass's lie in the tails of its bands. Against 10 measured activation energies of H₂'s reaction with dangling bonds and of the H's loss, with zero-point terms, HSE06 was 0.35 eV off on average (16% of their size). That missed our marks, but beat predicting no change between like cases. The others' mean misses were: HISS 0.36 eV (17%), r²SCAN 0.39 eV (18%). At the Si and Ge of a channel, its barriers counted from H₂ in the gas were on average 0.33 eV too low (21%), and its energies to free an H atom 0.48 eV too high (18%). Some of the measured barriers count from H₂ dissolved in the oxide, which could move that first error by 0.1 eV (6%) either way. Those are all in Si, SiGe, SiC or SiO₂, and no other material's, passivant's or step's energy was checked. r²SCAN's anharmonic X–H stretches were on average 2.6% from 12 measured ones, some of them on free surfaces. That failed our check, as it did no better between like cases than predicting no change. Against 10 measured levels of dangling bonds at Si and SiC under SiO₂, HSE06 was 0.58 eV off on average (28% of the gap). That failed our check, as it did no better between like cases than predicting no change. On Si its +1/0 levels were on average 0.31 eV too low (28%), and its 0/−1 levels 0.13 eV too high (12%). On SiC those of a C adatom over a second-layer C, which may not be the measured centre, were 2.01 eV too high (62%). Against 46 measured levels of main-group defects in bulk crystals, placed in the middle of such stacks' channels, HSE06 gave a value for 43, and was 0.13 eV off on average (7% of the gap). That missed our marks, but beat predicting no change between like cases. Against 24 measured levels of transition metals placed likewise, HSE06 was 0.18 eV off on average (13% of the gap). That passed our check. Against 9 measured levels in insulators, which are less surely assigned, HSE06 gave a value for 7, and was 0.54 eV off on average (8% of the insulator's calculated gap), mostly too low. That missed our marks, but beat predicting no change between like cases. Against 36 measured valence offsets at insulators, HSE06 was 0.73 eV off on average (36% of their size), mostly too low. That missed our marks, but beat predicting no change between like cases. HSE06's isotropic hyperfine couplings were a median of 22% from 9 measured ones. That missed our marks, but beat predicting no change between like cases. For SiO₂ on Si(001) (model 3), the HSE06 barrier for holes from Si into amorphous SiO₂, as a mean over its interfaces, is 0.69 eV (15%) under the median of 4 laboratories' measurements. For SiO₂ on Si(001) (model 3), the HSE06 barrier for electrons from the valence edge of Si into amorphous SiO₂, as a mean over its interfaces, is 0.55 eV (13%) under the median of 2 laboratories' measurements. On SiO₂ on Si(001) (model 3): The disorder of so small a cell leaves a built-in field of about 0.5 V/nm in the film, in HSE06, which shifts its levels with depth."}, {"for": ["25%: a dangling bond on O, backed by one Si, with Si₀.₇₅Ge₀.₂₅"], "about": "Plane-wave PAW DFT, with waves that fade out about a cutoff of 510 eV and end at 561, the one k-point (¼, ¼, ¼) and 0.01 eV of Gaussian smearing. The meta-GGA r²SCAN and the screened hybrid HSE06 each relaxed all the atoms, at a fixed lattice. The learned potential PET-MAD proposed the forms. Each defect is in its lowest held charge, and a group such as OH is whole unless a note says otherwise. A layer's band edges are calculated apart, in the same functional on a k-mesh, and lined up by the potential at its inner atoms. They are the bulk material's, and lack a thin layer's confinement, though a monolayer's are those of the lone sheet. A crystal's have r²SCAN's shift from spin–orbit coupling, which nothing else has, and a glass's lie in the tails of its bands. Against 10 measured activation energies of H₂'s reaction with dangling bonds and of the H's loss, with zero-point terms, HSE06 was 0.35 eV off on average (16% of their size). That missed our marks, but beat predicting no change between like cases. The others' mean misses were: HISS 0.36 eV (17%), r²SCAN 0.39 eV (18%). At the Si and Ge of a channel, its barriers counted from H₂ in the gas were on average 0.33 eV too low (21%), and its energies to free an H atom 0.48 eV too high (18%). Some of the measured barriers count from H₂ dissolved in the oxide, which could move that first error by 0.1 eV (6%) either way. Those are all in Si, SiGe, SiC or SiO₂, and no other material's, passivant's or step's energy was checked. r²SCAN's anharmonic X–H stretches were on average 2.6% from 12 measured ones, some of them on free surfaces. That failed our check, as it did no better between like cases than predicting no change. Against 10 measured levels of dangling bonds at Si and SiC under SiO₂, HSE06 was 0.58 eV off on average (28% of the gap). That failed our check, as it did no better between like cases than predicting no change. On Si its +1/0 levels were on average 0.31 eV too low (28%), and its 0/−1 levels 0.13 eV too high (12%). On SiC those of a C adatom over a second-layer C, which may not be the measured centre, were 2.01 eV too high (62%). Against 46 measured levels of main-group defects in bulk crystals, placed in the middle of such stacks' channels, HSE06 gave a value for 43, and was 0.13 eV off on average (7% of the gap). That missed our marks, but beat predicting no change between like cases. Against 24 measured levels of transition metals placed likewise, HSE06 was 0.18 eV off on average (13% of the gap). That passed our check. Against 9 measured levels in insulators, which are less surely assigned, HSE06 gave a value for 7, and was 0.54 eV off on average (8% of the insulator's calculated gap), mostly too low. That missed our marks, but beat predicting no change between like cases. Against 36 measured valence offsets at insulators, HSE06 was 0.73 eV off on average (36% of their size), mostly too low. That missed our marks, but beat predicting no change between like cases. HSE06's isotropic hyperfine couplings were a median of 22% from 9 measured ones. That missed our marks, but beat predicting no change between like cases. On SiO₂ on strained Si₀.₇₅Ge₀.₂₅(001): The disorder of so small a cell leaves a built-in field of about 0.5 V/nm in the film, in HSE06, which shifts its levels with depth. The alloy's order has two planes of pure Si and two of half Ge in turn, which a trend with depth will follow. The three planes beside interface 2 have no Ge."}, {"for": ["50%: a dangling bond on O, backed by one Si, with Si₀.₅Ge₀.₅"], "about": "Plane-wave PAW DFT, with waves that fade out about a cutoff of 510 eV and end at 561, the one k-point (¼, ¼, ¼) and 0.01 eV of Gaussian smearing. The meta-GGA r²SCAN and the screened hybrid HSE06 each relaxed all the atoms, at a fixed lattice. The learned potential PET-MAD proposed the forms. Each defect is in its lowest held charge, and a group such as OH is whole unless a note says otherwise. A layer's band edges are calculated apart, in the same functional on a k-mesh, and lined up by the potential at its inner atoms. They are the bulk material's, and lack a thin layer's confinement, though a monolayer's are those of the lone sheet. A crystal's have r²SCAN's shift from spin–orbit coupling, which nothing else has, and a glass's lie in the tails of its bands. Against 10 measured activation energies of H₂'s reaction with dangling bonds and of the H's loss, with zero-point terms, HSE06 was 0.35 eV off on average (16% of their size). That missed our marks, but beat predicting no change between like cases. The others' mean misses were: HISS 0.36 eV (17%), r²SCAN 0.39 eV (18%). At the Si and Ge of a channel, its barriers counted from H₂ in the gas were on average 0.33 eV too low (21%), and its energies to free an H atom 0.48 eV too high (18%). Some of the measured barriers count from H₂ dissolved in the oxide, which could move that first error by 0.1 eV (6%) either way. Those are all in Si, SiGe, SiC or SiO₂, and no other material's, passivant's or step's energy was checked. r²SCAN's anharmonic X–H stretches were on average 2.6% from 12 measured ones, some of them on free surfaces. That failed our check, as it did no better between like cases than predicting no change. Against 10 measured levels of dangling bonds at Si and SiC under SiO₂, HSE06 was 0.58 eV off on average (28% of the gap). That failed our check, as it did no better between like cases than predicting no change. On Si its +1/0 levels were on average 0.31 eV too low (28%), and its 0/−1 levels 0.13 eV too high (12%). On SiC those of a C adatom over a second-layer C, which may not be the measured centre, were 2.01 eV too high (62%). Against 46 measured levels of main-group defects in bulk crystals, placed in the middle of such stacks' channels, HSE06 gave a value for 43, and was 0.13 eV off on average (7% of the gap). That missed our marks, but beat predicting no change between like cases. Against 24 measured levels of transition metals placed likewise, HSE06 was 0.18 eV off on average (13% of the gap). That passed our check. Against 9 measured levels in insulators, which are less surely assigned, HSE06 gave a value for 7, and was 0.54 eV off on average (8% of the insulator's calculated gap), mostly too low. That missed our marks, but beat predicting no change between like cases. Against 36 measured valence offsets at insulators, HSE06 was 0.73 eV off on average (36% of their size), mostly too low. That missed our marks, but beat predicting no change between like cases. HSE06's isotropic hyperfine couplings were a median of 22% from 9 measured ones. That missed our marks, but beat predicting no change between like cases. For SiO₂ on strained Si₀.₅Ge₀.₅(001), the HSE06 barrier for electrons from Si₀.₅Ge₀.₅ into amorphous SiO₂, as a mean over its interfaces, is 0.70 eV (23%) under one laboratory's measurement. On SiO₂ on strained Si₀.₅Ge₀.₅(001): The disorder of so small a cell leaves a built-in field of about 0.5 V/nm in the film, in HSE06, which shifts its levels with depth."}], "members": [{"member": "0%: a dangling bond on O, backed by one Si, with Si", "note": "At mid-gap HSE06 has the charge −1 when bare, and 0 with the passivant.", "HSE06": -3.18, "HISS": -3.36, "r²SCAN": -3.0}, {"member": "25%: a dangling bond on O, backed by one Si, with Si₀.₇₅Ge₀.₂₅", "note": "At mid-gap HSE06 has the charge −1 when bare, and 0 with the passivant. Bare: In HSE06 charge 0 has a partly filled orbital.", "HSE06": -2.98, "HISS": -3.15, "r²SCAN": -2.81}, {"member": "50%: a dangling bond on O, backed by one Si, with Si₀.₅Ge₀.₅", "note": "At mid-gap HSE06 has the charge −1 when bare, and 0 with the passivant.", "HSE06": -2.81, "HISS": -2.98, "r²SCAN": -2.64}], "agreement": {"margin": 0.05, "all methods": {"on_each_member's_sign": {"agree": 3, "disagree": 0}, "on_each_pair's_order": {"agree": 3, "disagree": 0}}, "HISS against HSE06": {"on_each_member's_sign": {"agree": 3, "disagree": 0}, "on_each_pair's_order": {"agree": 3, "disagree": 0}, "mean_difference": -0.173, "mean_absolute_difference_as_percent_of_the_mean_size": 5.8, "mean_absolute_difference_in_changes_between_members_as_percent_of_their_mean_size": 2.7}, "r²SCAN against HSE06": {"on_each_member's_sign": {"agree": 3, "disagree": 0}, "on_each_pair's_order": {"agree": 3, "disagree": 0}, "mean_difference": 0.173, "mean_absolute_difference_as_percent_of_the_mean_size": 5.8, "mean_absolute_difference_in_changes_between_members_as_percent_of_their_mean_size": 2.7}}}]}